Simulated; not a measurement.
{"formula": "AgSiF5", "space_group": "C2/c", "property": "refractive index and optical absorption", "method": {"name": "r²SCAN by independent particles, moved to HSE06's gap, without excitons, local fields, phonons or spin–orbit coupling", "program": "dft", "known_error": "In our tests on 54 crystals with direct gaps over 1.2 eV, it missed the refractive index measured below the gap by 3% on average, while Abbe numbers were about a quarter too high, and absorption near the edge was often only half the measured."}, "notes": ["The onsets rest on HSE06's gap, which is too narrow in such halides, and leave out excitons, which lower a real edge and so take back part of that error. In our tests on five, that gap lay from 1.5 eV under the measured edge of absorption to 0.3 above it.", "The remaining notes are on the crystal's structure and ground state.", "r²SCAN puts Cu's and Ag's filled d levels too high, so such a compound's gap is typically 1 to 2 eV too narrow, and can close."], "caution": "Some of these results are doubtful; see the notes after them.", "structure": {"cell": {"a": 8.419, "b": 6.61, "c": 7.034, "beta": 112.15}, "sites": [["Ag", "4e", 0, 0.4816, 0.25], ["Si", "4a", 0, 0, 0], ["F", "4e", 0, 0.053, 0.25], ["F", "8f", 0.0684, 0.2349, -0.0064], ["F", "8f", 0.1998, 0.0803, 0.6046]], "relaxed_in": "r²SCAN", "starting_structure": "a calculated one from the Alexandria database"}, "values": {"refractive_index_at_long_wavelengths": 1.46, "electronic_permittivity": 2.12, "refractive_index_at_589_nm": 1.46, "refractive_index_at_589_nm_by_polarisation": {"perpendicular to the bc plane": 1.46, "along b": 1.46, "along c": 1.47}, "birefringence_at_long_wavelengths": 0.018, "birefringence_at_589_nm": 0.019, "abbe_number": 91, "onset_of_direct_absorption_at_1_per_μm_eV": 6.03, "onset_above_band_gap_eV": 0.91, "onset_of_direct_absorption_at_10_per_μm_eV": 8.48, "direct_absorption_at_589_nm_per_μm": 0, "efficiency_of_an_ideal_solar_cell_0.5_μm_thick_by_direct_absorption_percent": 0.0}, "ground_state": {"method": "r²SCAN", "program": "dft", "energy_above_hull_meV_per_atom": 40, "magnetic_order": "none"}, "notes_on_the_results": {"notes": ["Every transition is moved up by 1.63 eV, which makes the least direct gap 5.13 eV, as in HSE06. That is also its band gap, to within 0.02 eV.", "The transition across r²SCAN's least direct gap, at Γ, is forbidden or nearly so: its Kane energy 2|p|²/m is under 0.01 eV. The first transition at that point whose mean Kane energy is 1 eV or more lies 3.07 eV higher.", "Direct absorption that is under 1 per μm, but can still matter in a thick piece, begins at the least direct gap of 5.13 eV.", "Some polarisation reaches 1 per μm at 5.93 eV, and at 6.27 eV all of them do, a spread of 0.34 eV. The first polarisation lies along b and the last nearly perpendicular to the bc plane, 90° apart.", "Up to 12 eV, the mean ε₂, smoothed by 0.1 eV, has a peak of 1.1 at 10.0 eV.", "Spin–orbit coupling, which is left out, narrows the band gap by 0.08 eV, and may move the onsets by as much."]}, "run_times": {"this_property": ["HSE06 single point with band energies (14 atoms, 45 k-points, bands at 6 k-points): 16 s on 16 vCPUs (AMD EPYC).", "r²SCAN single point with independent-particle optics (14 atoms, 128 k-points, 99 bands, k·p interpolation between the k-points): 48 s on 4 vCPUs (AMD EPYC).", "r²SCAN single point with independent-particle optics (14 atoms, 128 k-points, 1 k-point for the optics, 24 empty bands): 19 s on 4 vCPUs (AMD EPYC).", "Together these used 8.7 vCPU-minutes."]}}